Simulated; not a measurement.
{"formula": "Pd4P", "space_group": "Pm", "property": "electric field gradients and quadrupole couplings", "method": {"name": "r²SCAN", "program": "dft", "known_error": "In our tests on 74 crystals, 83 quadrupole couplings of various elements lay typically 10% from the measured ones, and within 25% four times in five, though small ones can be far off."}, "notes": ["The gradients are for atoms at rest. Vzz is the tensor's principal value of largest size. A site's number counts its element's sites in the structure's order."], "caution": "Some of these results are doubtful; see the notes after them.", "values": {"sites": {"Pd1": {"Vzz_1e21_V_per_m2": null}, "Pd2": {"Vzz_1e21_V_per_m2": null}, "Pd3": {"Vzz_1e21_V_per_m2": null}, "Pd4": {"Vzz_1e21_V_per_m2": null}, "Pd5": {"Vzz_1e21_V_per_m2": null}, "Pd6": {"Vzz_1e21_V_per_m2": null}, "Pd7": {"Vzz_1e21_V_per_m2": null}, "Pd8": {"Vzz_1e21_V_per_m2": null}, "P1": {"Vzz_1e21_V_per_m2": -0.7, "asymmetry": 0.03, "Vzz_axis": "at 52° to its shortest bond (to Pd)"}, "P2": {"Vzz_1e21_V_per_m2": -1.29, "asymmetry": 0.6, "Vzz_axis": "along c"}, "P3": {"Vzz_1e21_V_per_m2": -1.81, "asymmetry": 0.31, "Vzz_axis": "at 38° to its shortest bond (to Pd)"}}}, "structure": {"cell": {"a": 5.148, "b": 7.562, "c": 5.713, "beta": 90.02}, "sites": [["Pd", "1a", 0, 0, 0], ["Pd", "1a", 0.2479, 0, 0.503], ["Pd", "1b", 0.5093, 0.5, 0.4472], ["Pd", "1b", 0.7236, 0.5, 0.9626], ["Pd", "2c", 0.0473, 0.3144, 0.3029], ["Pd", "2c", 0.2058, 0.3162, 0.8133], ["Pd", "2c", 0.5457, 0.1921, 0.1664], ["Pd", "2c", 0.7026, 0.1901, 0.6624], ["P", "1a", 0.4184, 0, 0.8762], ["P", "1a", 0.8329, 0, 0.3689], ["P", "1b", 0.9206, 0.5, 0.6054]], "relaxed_in": "r²SCAN", "starting_structure": "a calculated one from the Materials Project"}, "ground_state": {"method": "r²SCAN", "program": "dft", "energy_above_hull_meV_per_atom": 18, "magnetic_order": "none"}, "notes_on_the_results": {"notes": ["In 10²¹ V/m², Vzz comes out as −7.76 (asymmetry 0.73) at Pd1, −8.22 (asymmetry 0.88) at Pd2, +7.53 (asymmetry 0.11) at Pd3, +7.34 (asymmetry 0.28) at Pd4, −4.61 (asymmetry 0.91) at Pd5, +5.88 (asymmetry 0.19) at Pd6, −4.22 (asymmetry 0.53) at Pd7 and −4.82 (asymmetry 0.29) at Pd8. That isn't given as a value, since it's what is left of large parts that cancel, on which our codes have disagreed.", "By Löwdin's projections, P1's p orbital along the axis of Vzz holds 1.15 electrons, and the two across it 1.17 each on average; P2's p orbital along the axis of Vzz holds 1.15 electrons, and the two across it 1.15 each on average; P3's p orbital along the axis of Vzz holds 1.14 electrons, and the two across it 1.12 each on average. These counts move charge from anions to cations, so they compare only between sites with like neighbours, and to about 0.03 electron. In our tests an imbalance of under 0.2 electron followed the gradient poorly.", "Where the asymmetry is near 1, Vzz's sign and axis say little."]}, "run_times": {"this_property": ["r²SCAN single point with electric field gradients, 2 runs (15 atoms): 37 s (420 k-points) and 2.3 min (864 k-points) on 16 vCPUs (Intel Xeon).", "r²SCAN single point (15 atoms, 420 k-points): 64 s on 16 vCPUs (Intel Xeon).", "Together these used 64 vCPU-minutes."]}}